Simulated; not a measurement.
{"formula": "Mo5Cr3", "space_group": "Cmmm", "property": "Bader charges", "method": {"name": "r²SCAN, with Bader's analysis of the density", "program": "our DFT code", "known_error": "In our tests on over 100 crystals, our DFT code's and VASP's mean charges of an element differed by 0.01 e in the median, and by about 0.3 e at most, in perchlorates, where our DFT code's match a calculation with all the electrons."}, "notes": ["A Bader charge is not an oxidation state: in a salt it's usually smaller, and in an alloy it also counts how the atoms share the space.", "Our own script averages the atoms' charges, and gives any maximum of the density on a bond between two like atoms of a non-metal or metalloid to those atoms.", "Electrons between the atoms, as in an electride, count as an atom's unless the density has a maximum there.", "The remaining notes are on the crystal's structure and ground state.", "r²SCAN puts the magnetic metals Cr, Fe and Co too low in energy beside many of their compounds, so one that has been made can seem unstable, most of all where that element is among its competing phases.", "r²SCAN can give a metal moments that are too large, or that the real one lacks, and can choose the wrong order."], "values": {"mean_charges_e": {"Mo": -0.13, "Cr": 0.22}, "mean_basin_volumes_Å3": {"Mo": 15.8, "Cr": 11.6}}, "structure": {"cell": {"a": 6.113, "b": 8.643, "c": 4.314}, "sites": [["Mo", "2a", 0, 0, 0], ["Mo", "4e", 0.25, 0.25, 0], ["Mo", "4h", 0.2545, 0, 0.5], ["Cr", "2b", 0.5, 0, 0], ["Cr", "4j", 0, 0.253, 0.5]], "relaxed_in": "r²SCAN", "starting_structure": "a calculated one from the Alexandria database"}, "ground_state": {"method": "r²SCAN", "program": "our DFT code", "energy_above_hull_meV_per_atom": 157, "magnetic_order": "ferrimagnetic"}, "run_times": {"this_property": ["Our DFT code, r²SCAN single point with Bader charges (8 atoms, 768 k-points, spin-polarised): 43 s on 16 vCPUs (AMD EPYC)."]}}